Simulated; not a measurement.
{"formula": "Na6MnBr8", "space_group": "Fm-3m", "property": "magnetic ground state among collinear orders", "method": {"name": "r²SCAN+U+rVV10 (U = 1.7 eV on Mn)", "program": "dft", "known_error": "On oxides and halides with a U in our tests, it told rightly whether a magnet has a net moment or is an antiferromagnet in 158 of 184, missed measured ordered moments by 0.3 μB on average, and gave an order to 10 of 11 that really have none. Its competing phases and elements may have used any of our builds. Put on one zero, their energies agreed within 0.13 meV per atom in nine of ten, but about one magnetic run in fifty ended in another state."}, "notes": ["The moments are spins alone, and a site's is that within a sphere whose radius is about 0.4 of its atom's shortest bond.", "In our tests on five chlorides and bromides, the gap in r²SCAN with a U was up to 1.5 eV too narrow."], "caution": "Some of these results are doubtful; see the notes after them.", "values": {"magnetic_order": "antiferromagnetic", "kind_of_order_is_decided_in_this_method": true, "net_moment_μB_per_formula_unit": 0.0, "site_moments_μB": {"Mn": [4.59, -4.59]}, "list_of_orders": [{"order": "the ground state's order (spins opposed in 2/3 of the Mn–Mn pairs at 8.28 Å)", "energy_meV_per_magnetic_atom": -0.5}, {"order": "spins opposed in half of the Mn–Mn pairs at 8.28 Å", "energy_meV_per_magnetic_atom": -0.4}, {"order": "parallel spins", "energy_meV_per_magnetic_atom": 0}]}, "structure": {"cell": {"a": 11.714}, "sites": [["Na", "24d", 0, 0.25, 0.25], ["Mn", "4a", 0, 0, 0], ["Br", "8c", 0.25, 0.25, 0.25], ["Br", "24e", 0.2329, 0, 0]], "relaxed_in": "r²SCAN+U+rVV10 (U = 1.7 eV on Mn)", "starting_structure": "a calculated one, made by putting other elements into a structure from the Materials Project or the Crystallography Open Database and relaxing it with the learned potential PET-OMat"}, "ground_state": {"method": "r²SCAN+U+rVV10", "program": "dft", "energy_above_hull_meV_per_atom": 3}, "notes_on_the_results": {"notes": ["By their coarse meshes of k-points, the list's energies can be several meV off.", "Spins are opposed in 2/3 of the Mn–Mn pairs at 8.28 Å and in none at 11.71 Å. The spins form alternating (100) layers, 5.9 Å apart. With its spins parallel, the net moment is 5.00 μB per formula unit, which counts the spin outside the spheres too. The spins lie 8.3 Å or more apart and hardly couple, so they would be paramagnetic at all but the lowest temperatures.", "This is the lowest state found from three collinear starts. The list's distances and energies, per Mn, are from rougher runs with fewer k-points, on the structure relaxed from parallel spins. With the full k-points, and relaxed only where that promised a gain, this state lies 0.5 meV per Mn below parallel spins. Relaxing this order promised next to no gain, so its structure is the one to which the parallel start relaxed."]}}